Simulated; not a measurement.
{"formula": "LiInTe2", "space_group": "I-42d", "property": "relaxed structure and ground state", "method": {"name": "r²SCAN+D4", "program": "dft", "in_general": "The crystal is relaxed with density functional theory in a plane-wave PAW code, using r²SCAN+D4, with spin. That is r²SCAN, a meta-GGA functional, with the D4 correction for dispersion forces. DFT starts from a learned potential's guess (PET-MAD or PET-OMat) where that lies near the starting structure, and from the starting structure too where the guess goes far. A few collinear magnetic orders are tried wherever a moment survives, and the relaxation keeps the starting symmetry unless such an order lowers it. All this is at 0 K, for perfectly ordered crystals, without zero-point energy, spin–orbit coupling or a Hubbard U. D4 adds an attraction between pairs of atoms, whose strength goes by their elements, their numbers of neighbours and their estimated charges, and a term for triples. For many elements the pairs' strength can change abruptly with the number of neighbours, which put steps of up to 40 meV per atom in the energies of their measured crystals as we scaled the cells. Such steps turned up with Be, Na, Mg, K, Ca, Cr, Mn, Fe, Co, Ni, Rb, Sr, Tc, Ru, Pd, In, Sn, Cs, Ba, Eu, Re, Os, Tl and Pb, though seldom with some of them. Smaller ones, of up to about 7 meV per atom, also turned up with some of the other elements, most often Mo and W.", "caveats": ["Spin–orbit coupling, which is left out, may narrow this gap. In our tests on 257 tellurides, pooled over methods from PBE and r²SCAN to hybrids and G₀W₀, it took 0.2 eV off the gap in the median, and up to 0.6."]}, "notes": ["The dispersion term of r²SCAN+D4 can change abruptly with an atom's number of neighbours. As we scaled measured crystals' cells, this put steps of up to 8 meV per atom in the energies of some with In. We didn't check this crystal or its elements' references for such a step. One could make its cell and energy wrong."], "structure": {"cell": {"a": 6.457, "c": 12.615}, "sites": [["Li", "4a", 0, 0, 0], ["In", "4b", 0, 0, 0.5], ["Te", "8d", 0.243, 0.25, 0.125]], "relaxed_in": "r²SCAN+D4", "starting_structure": "a calculated one from the Materials Project", "before_relaxation": {"space_group": "I-42d", "cell": {"a": 6.487, "c": 12.648}, "sites": [["Li", "4a", 0, 0, 0], ["In", "4b", 0, 0, 0.5], ["Te", "8d", 0.2435, 0.25, 0.125]]}}, "values": {"volume_Å3_per_atom": 32.87, "density_g_per_cm3": 4.76, "formation_energy_eV_per_atom": -0.767, "band_gap_eV": 1.95, "least_direct_gap_eV": 1.95, "magnetic_order": "none"}, "notes_on_the_results": {"notes": ["Relaxed LiInTe₂: space group I-42d, 8 atoms in the primitive cell, 32.87 Å³ per atom, 4.76 g/cm³", "Neighbours: Li has 4 Te at 2.75 Å [LiTe₄ tetrahedron]. In has 4 Te at 2.80 Å [InTe₄ tetrahedron]. Te has 2 Li at 2.75 Å and 2 In at 2.80 Å.", "Formation energy: −0.767 eV per atom, from bcc Li (space group Im-3m), fcc In (space group Fm-3m, not its usual form) and trigonal Te (space group P3_121).", "Magnetism: no moments survive from a start with parallel spins.", "Band gap (r²SCAN+D4): 1.95 eV, direct, at Γ. Spin–orbit coupling, which is left out, may narrow this gap. In our tests on 257 tellurides, pooled over methods from PBE and r²SCAN to hybrids and G₀W₀, it took 0.2 eV off the gap in the median, and up to 0.6."]}, "run_times": {"this_calculation": ["r²SCAN+D4 single point, 2 runs (8 atoms): 8 s (32 k-points, spin-polarised) and 10 s (147 k-points) on 4 vCPUs (AMD EPYC).", "r²SCAN+D4 relaxation (8 atoms, 32 k-points, 5 steps): 8 s on 4 vCPUs (AMD EPYC).", "r²SCAN+D4 single point with band energies, 2 runs (8 atoms, 32 k-points): 5 s (bands at 3 k-points) and 17 s (bands at 39 k-points) on 4 vCPUs (AMD EPYC).", "Together these used 3.2 vCPU-minutes."]}}